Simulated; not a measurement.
{"step": "SiCl* + H* → HCl* + Si*", "face": "Mo(110)", "about": "Part of a network of reactions for the thermal atomic layer deposition of Mo on itself. The slab was cut from the crystal at rev-vdW-DF2's lattice (a = 3.149 Å), and is 6.7 Å thick, with its lowest 50% of atoms held. In rev-vdW-DF2's tests of this slab with Cl, CO and an adatom, a finer k-mesh than the energies' moved an energy of adsorption by up to 0.03 eV (1.5%), a wider cell (where the site was the same) by 0.02 eV (0.8%), and more held layers by 0.02 eV (0.9%), where the percentages are of those energies' mean size. ", "method": "Plane-wave PAW DFT in our DFT code. rev-vdW-DF2 made the structures and vibrations, from starts that learned potentials proposed, and r²SCAN+rVV10, optB88-vdW and RPBE are single points on those structures. optB88-vdW is close kin to rev-vdW-DF2, so their agreement shows little, and RPBE has no dispersion, so it binds large fragments too weakly. A star marks what is adsorbed. Each fragment is alone in its cell on a clean face, where a film that grows is crowded and rough. Energies are electronic, with no zero-point energy unless they say so. The slab is Mo64, with its lowest 32 atoms held, in a cell of 1.12 nm² by 22.5 Å, with a dipole correction. Its k-mesh is 2×2 shifted for structures and 3×3 for energies, which are extrapolated from a Gaussian smearing of 0.2 eV. Each energy had a search for lower electronic states. rev-vdW-DF2's also tested for a magnet, and the other methods have spin only where it found one. Reactants and products are each at their lowest found, and apart, from runs that aren't among those timed here.", "search": "The learned potential PET-MAD began 36 scans and 80 guesses with the bonds half made, and refined the lowest.", "known_errors": ["Against 9 binding energies of H, O and small molecules on Ru, Rh and Ir, derived from measurements, the mean absolute error was 0.33 eV (29% of the mean size) in rev-vdW-DF2, 0.49 (43%) in r²SCAN+rVV10, 0.33 (29%) in optB88-vdW and 0.29 (25%) in RPBE. In rev-vdW-DF2, all of them were too strong. RPBE's error is mostly that of NH₃ and two alkanes, which it binds too weakly or not at all. In rev-vdW-DF2, 7 differences between them of over 0.2 eV (0.61 on average) were 25% off, and 100% had the right sign. So rev-vdW-DF2 missed our pass mark (0.2 eV and 25%, with differences under 50% off and 85% right in sign). Trends between faces are barely tested. No measured case had a halogen, a precursor or a large ligand, or was on Mo or a compound.", "A random 162 steps were searched again on PET-MAD alone, about three times as hard and from another seed. In rev-vdW-DF2 its top was over 0.1 eV lower (about 14% of a typical barrier) in 24, and that much higher in 11. Only 10 of the lower ones were converged saddles that lead to the products, and those were at most 0.5 eV lower.", "As a test of the program alone, VASP made r²SCAN+rVV10 single points on the same structures for 1099 steps of smaller fragments without spin. Its barriers differed from our DFT code's by a mean 0.004 eV (0.6% of their mean size), and by at most 0.03."], "outcome": "Its barrier is unknown, which doesn't show that the step is slow. The search with the potential found no path from these reactants to these products.", "reaction_energy_eV": {"rev-vdW-DF2": 1.63, "r²SCAN+rVV10": 1.78, "optB88-vdW": 1.62, "RPBE": 1.78, "range": "0.16 eV, 9% of their mean size (0.16 eV without RPBE)", "signs": "agree"}, "run_times": ["a search for a fragment's poses with the learned potential PET-MAD (66 atoms): 83 s on 16 vCPUs (AMD EPYC).", "a search for a step's saddles with the learned potential PET-MAD (67 atoms): 772 s on 16 vCPUs (AMD EPYC)."]}